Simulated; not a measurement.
{"formula": "Pb3Bi(PO4)3", "space_group": "Cc", "property": "an insulator's quasiparticle gap, as photoemission measures it", "method": {"name": "G₀W₀, starting from the crystal as relaxed in r²SCAN", "program": "dft", "settings": {"start": "r²SCAN"}, "as_run": ["G₀W₀ from r²SCAN, by the DFT code, on the structure that r²SCAN relaxed in the DFT code, with the screening's full dependence on frequency and without spin–orbit coupling or phonons."], "by_quantity": ["band gap, least direct gap: G₀W₀ from r²SCAN"], "in_general": "One step of many-body perturbation theory corrects a starting functional's band edges for screened exchange and correlation. Excitons, phonons and spin–orbit coupling, which usually lower absorption edges, are left out. Started from r²SCAN it averaged 0.1 eV above 24 simple solids' measured gaps, and started from HSE06 0.3, scattering by 0.2. From r²SCAN, shallow filled d levels left gaps too narrow, by 1.4 eV in CuCl and 0.5 in ZnO, probably partly because our basis is incomplete. The DFT code calculates the quasiparticle levels. Our own scripts extrapolate them in plane waves and k-points, interpolate the corrections onto the crystal's denser bands, and for heavy atoms may estimate spin–orbit coupling from its effect in r²SCAN.", "caveats": ["The real crystal is cubic, with Pb and Bi mixed on one site. This is an ordered model of it."]}, "notes": ["G₀W₀ from r²SCAN, by the DFT code, on the structure that r²SCAN relaxed in the DFT code, with the screening's full dependence on frequency and without spin–orbit coupling or phonons."], "caution": "Some of these results are doubtful; see the notes after them.", "values": {"band_gap_by_G₀W₀_from_r²SCAN_in_eV": 6.02, "least_direct_gap_by_G₀W₀_from_r²SCAN_in_eV": 6.07, "excess_of_the_least_direct_gap_over_the_band_gap_by_G₀W₀_from_r²SCAN_in_eV": 0.05}, "structure": {"cell": {"a": 10.427, "b": 14.722, "c": 9.016, "beta": 125.27}, "sites": [["Pb", "4a", 0, 0.0046, 0], ["Pb", "4a", 0.0809, 0.4289, 0.8598], ["Pb", "4a", 0.108, 0.2524, 0.2051], ["Bi", "4a", 0.3319, 0.168, 0.8545], ["P", "4a", 0.2502, 0.3702, 0.6072], ["P", "4a", 0.3135, 0.0618, 0.4823], ["P", "4a", 0.4455, 0.31, 0.2252], ["O", "4a", 0.0451, 0.1255, 0.6933], ["O", "4a", 0.079, 0.3448, 0.4468], ["O", "4a", 0.1569, 0.0768, 0.2985], ["O", "4a", 0.2546, 0.4041, 0.7708], ["O", "4a", 0.2697, 0.3339, 0.0995], ["O", "4a", 0.2885, 0.073, 0.6358], ["O", "4a", 0.305, 0.4453, 0.5376], ["O", "4a", 0.3518, 0.2837, 0.6595], ["O", "4a", 0.3727, 0.0374, -0.0003], ["O", "4a", 0.44, 0.127, 0.5103], ["O", "4a", 0.4686, 0.2116, 0.1837], ["O", "4a", 0.501, 0.3197, 0.4239]], "relaxed_in": "r²SCAN", "starting_structure": "a calculated one from the Materials Project"}, "notes_on_the_results": {"notes": ["Band gap by G₀W₀: 6.02 eV, indirect, from the zone-boundary point k = (1, 0, −0.5) to a point near k = (0.08, 0.5, 0.17). The least direct gap is 6.07 eV, at a point near k = (0.92, 0, −0.53). Other k-points, in another valley or along a flat band, lie so near an edge in energy that whether the gap is direct is too close to tell. Taken at face value, the conduction band is 0.01 eV higher at a point near k = (0.12, 1, −0.41) than at a point near k = (0.08, 0.5, 0.17). Here k is in the reciprocal axes of the conventional cell.", "In r²SCAN, G₀W₀'s two edge states lie 4.29 eV apart. With bare exact exchange in place of r²SCAN's exchange and correlation they would lie 12.2 eV apart, so screening takes back 6.2 eV. The quasiparticles' weights Z are 0.79 at the top and 0.84 at the bottom.", "Convergence: 8 k-points, with the screening and the empty bands cut off at 100 eV, give an unconverged 5.62 eV. Extrapolating the mesh, from 4 and 8 points, changes that by −0.03 eV. Extrapolating the basis, by runs with harder PAW files and cutoffs of up to 260 eV on a coarser mesh, and by a remainder that is fitted to higher cutoffs in small cells, changes it by +0.43 eV. An edge lies between the mesh's points, where the correction is interpolated. The numerical error is about ±0.09 eV, mostly from the basis.", "Spin–orbit coupling narrows r²SCAN's gap by 0.89 eV, and with its effect on each edge G₀W₀ would give about 5.14 eV."], "on_the_method": {"caveats": ["An edge lies between the mesh's points, where the correction is interpolated. The numerical error is about ±0.09 eV, mostly from the basis."], "uncertainty_of_the_calculation": {"band gap": "0.09 eV"}}}, "run_times": {"this_calculation": ["G₀W₀@r²SCAN quasiparticle energies with their ground state, 3 runs (38 atoms): from 40 s (1 k-point, 2,895 bands, 165 eV screening cutoff) to 86 s (2×2×2 k-mesh, 1,427 bands, 100 eV screening cutoff) on 16 vCPUs, summing to 3.0 min.", "G₀W₀@r²SCAN quasiparticle energies with their ground state, 2 runs (38 atoms, 1 k-point): 17 s (1,427 bands, 100 eV screening cutoff) and 35 s (1,556 bands, 105 eV screening cutoff) on 4 vCPUs (AMD EPYC).", "G₀W₀@r²SCAN quasiparticle energies with their ground state (38 atoms, 1 k-point, 5,555 bands, 260 eV screening cutoff): 2.2 min on 60 vCPUs (AMD EPYC).", "r²SCAN single point with band energies, 2 runs (38 atoms, 3×3×3 k-mesh): 37 s (bands at 1 k-point) and 40 s (bands at 3 k-points) on 16 vCPUs (AMD EPYC).", "r²SCAN+SOC single point with band energies (38 atoms, 3×3×3 k-mesh, with a search for the band edges over many further k-points): 2.8 min on 16 vCPUs (AMD EPYC).", "Together these used 4.2 vCPU-hours."]}}